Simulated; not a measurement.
{"material": "Zr3NiO", "space_group": "Cmcm (63)", "method": "Plane-wave PAW DFT in our DFT code, on a perfect, fully ordered crystal, which may really be disordered, or stable only at another pressure or temperature. The main method, r²SCAN, relaxed it at 0 K within its space group, and searched its primitive cell for a lower electronic or magnetic state. Its Fermi surface is in r²SCAN, PBEsol, LAK (the meta-GGA of Lebeda, Aschebrock and Kümmel), HSE06 and r²SCAN with spin–orbit coupling, all from that structure and any moments, with no further search. Spin–orbit coupling is left out unless it's named. The interpolated bands were cut into sheets at a row of energies, for a thermal mean at 295 K, and Chambers's formula was summed over the electrons' semiclassical orbits on them, without magnetic breakdown. Except in any section on phonons, the scattering isn't calculated. Every state is assumed to have either the same mean free path λ or the same relaxation time, whose size then cancels from the weak-field Hall coefficient. In LAK and r²SCAN with spin–orbit coupling the sheets are the program's coarser ones, since the run with the usual ones failed. The Hall tensors for assumed scattering in LAK and r²SCAN with spin–orbit coupling, at 295 K, and any bands' parts of them, come instead from further runs, in which our own code summed the weak-field limit of Chambers's formula over the sheets' triangles, with no orbits. Those sheets were cut at the usual accuracy, though in LAK and r²SCAN with spin–orbit coupling without the program's optional refinement.", "definitions": "The Hall tensor R is that of E = (R B) × J, and is negative for electrons. Its mean is a third of its trace. The Hall density is 1/|eR|, from that mean, and counts the carriers only for a single round pocket. ρλ is the resistivity times an equal path, and its mean is that of the mean conductivity. The Hall mobility is the size of the mean R over the mean resistivity, so in an anisotropic metal it mixes directions. It's left out where the anisotropy is extreme, or puts it above the mobility for every choice of axes. The ballistic conductance is per area of the named plane. x lies along a, y in the plane of a and b, and z at right angles to both.", "tests": "Our tests, as shares of a Hall tensor's largest component (or of 0.5e-10 m³/C, if that is more), for assumed scattering: in the main method, finer meshes and sheets moved about 4,000 metals' tensors at 0 K by a median 0.3%, about one in 100 by over 10%, and the worst by 56%. Our own sum over the triangles stands in for the orbits where the usual sheets failed, where ρλ differs over tenfold between directions, or where the tensors at 0 and 295 K lie very far apart. In PBEsol, VASP with BoltzTraP2 repeated 131 cells of up to 8 atoms within a median 2.5% for equal paths and 5% for equal times, though a tenth were over about 20% off, and the worst 73%. The finer settings moved the mean transverse magnetoresistance at 100 T nm by a median 0.3% of itself and up to 20%, where it's over 0.001%. HSE06's k-mesh is twice as coarse as the others', and neither it nor the phonons' meshes were tested.", "lab_check": "Our Hall coefficients missed their lab check, which was fixed beforehand for equal paths. In 15 nonmagnetic compounds at room temperature, two of them silicides and none an aluminide, the main method's differed from the measured ones by a median 59%, with one sign wrong, and 5 of 14 elements' signs were wrong too. For equal times the compounds' differed by 57%, with no sign wrong. With the phonons' own scattering they differed by 39%, with no sign wrong, in the 14 that gave a value. Most of the measurements are of films or were read off figures, and three doubtful ones were left out. Other studies of three of our worst misses, which we looked for only afterwards, differ from those used by up to tenfold and lie nearer to ours, so these figures may overstate our errors up to twofold.", "doubts": ["Some of these results are doubtful; see the notes after them."], "with_the_phonons'_scattering": "Its phonons weren't calculated, so its stability is unchecked too.", "Hall_coefficient_at_295_K_for_assumed_scattering_1e-10_m3_C": {"r²SCAN": {"equal_mean_free_paths": {"field along a": -1.96, "field along b": -3.52, "field along c": 0.558, "mean": -1.64}, "equal_relaxation_times": {"field along a": -1.51, "field along b": -1.44, "field along c": -0.841, "mean": -1.27}}, "PBEsol": {"equal_mean_free_paths": {"field along a": -2.02, "field along b": -3.94, "field along c": 1.03, "mean": -1.64}, "equal_relaxation_times": {"field along a": -1.43, "field along b": -1.43, "field along c": -0.342, "mean": -1.07}}, "LAK": {"equal_mean_free_paths": {"field along a": -1.55, "field along b": -2.96, "field along c": 0.403, "mean": -1.37}, "equal_relaxation_times": {"field along a": -1.24, "field along b": -1.52, "field along c": -1.19, "mean": -1.32}}, "HSE06": {"equal_mean_free_paths": {"field along a": -2.04, "field along b": -2.54, "field along c": 1.66, "mean": -0.974}, "equal_relaxation_times": {"field along a": -2.71, "field along b": -1.42, "field along c": -1.43, "mean": -1.85}}, "r²SCAN with spin–orbit coupling": {"equal_mean_free_paths": {"field along a": -1.85, "field along b": -3.52, "field along c": 0.617, "mean": -1.58}, "equal_relaxation_times": {"field along a": -1.42, "field along b": -1.48, "field along c": -0.842, "mean": -1.25}}}, "its_mean_for_equal_paths": {"sign": "All 5 methods with a value have it negative, though they share that assumption.", "range_across_methods_1e-10_m3_C": 0.666, "as_percent_of_their_mean_size": 46.0}, "from_that_mean": {"r²SCAN": {"sign": "as of electrons", "Hall_density_1e22_per_cm3": 3.81, "Hall_density_per_atom": 0.61, "Hall_mobility_for_each_nm_of_path_cm2_V_s": 1.04}, "PBEsol": {"sign": "as of electrons", "Hall_density_1e22_per_cm3": 3.8, "Hall_density_per_atom": 0.609, "Hall_mobility_for_each_nm_of_path_cm2_V_s": 1.04}, "LAK": {"sign": "as of electrons", "Hall_density_1e22_per_cm3": 4.56, "Hall_density_per_atom": 0.732, "Hall_mobility_for_each_nm_of_path_cm2_V_s": 0.855}, "HSE06": {"sign": "as of electrons", "Hall_density_1e22_per_cm3": 6.41, "Hall_density_per_atom": 1.03, "Hall_mobility_for_each_nm_of_path_cm2_V_s": 0.534}, "r²SCAN with spin–orbit coupling": {"sign": "as of electrons", "Hall_density_1e22_per_cm3": 3.94, "Hall_density_per_atom": 0.632, "Hall_mobility_for_each_nm_of_path_cm2_V_s": 0.997}}, "by_band_in_r²SCAN_for_equal_paths": {"about": "The bands near the Fermi level, upwards in energy, but for those with next to no part. Two that a screw axis sticks together on a face of the zone count as one.", "bands": [{"percent_of_the_conductivity": 6.2, "part_of_the_mean_Hall_coefficient_1e-10_m3_C": 1.0}, {"percent_of_the_conductivity": 40.2, "part_of_the_mean_Hall_coefficient_1e-10_m3_C": 0.667}, {"percent_of_the_conductivity": 53.4, "part_of_the_mean_Hall_coefficient_1e-10_m3_C": -3.11}, {"percent_of_the_conductivity": 0.2, "part_of_the_mean_Hall_coefficient_1e-10_m3_C": -0.195}]}, "magnetoresistance": {"about": "The rise of the resistivity in a field, in % and to no finer than 0.001, for equal paths. It depends only on the field times the path. A mean is over fields and currents along x, y and z. These values have no lab check.", "transverse_mean": {"r²SCAN": {"100 T nm": 1.2, "1000 T nm": 33.0}, "PBEsol": {"100 T nm": 1.3, "1000 T nm": 35.0}, "LAK": {"100 T nm": 1.2, "1000 T nm": 30.0}, "HSE06": {"100 T nm": 1.1, "1000 T nm": 30.0}, "r²SCAN with spin–orbit coupling": {"100 T nm": 1.6, "1000 T nm": 37.0}}, "longitudinal_mean": {"r²SCAN": {"100 T nm": 0.44, "1000 T nm": 7.4}, "PBEsol": {"100 T nm": 0.46, "1000 T nm": 8.1}, "LAK": {"100 T nm": 0.53, "1000 T nm": 7.1}, "HSE06": {"100 T nm": 0.46, "1000 T nm": 6.6}, "r²SCAN with spin–orbit coupling": {"100 T nm": 0.43, "1000 T nm": 7.1}}, "in_r²SCAN_at_100_T_nm": {"field along x": {"current along x": 0.33, "current along y": 1.7, "current along z": 0.7}, "field along y": {"current along x": 0.57, "current along y": 0.62, "current along z": 0.67}, "field along z": {"current along x": 0.96, "current along y": 2.5, "current along z": 0.38}}}, "Fermi_surface": {"r²SCAN": {"rho_lambda_1e-16_ohm_m2": {"along a": 12.3, "along b": 19.4, "along c": 17.6, "mean": 15.8}, "mean_speed_1e5_m_s": 3.51, "ballistic_conductance_1e15_S_m2": {"(001)": 0.405, "(100)": 0.545, "(010)": 0.411, "(110)": 0.532, "(101)": 0.553, "(011)": 0.445, "(111)": 0.54}}, "PBEsol": {"rho_lambda_1e-16_ohm_m2": {"along a": 12.2, "along b": 20.0, "along c": 17.3, "mean": 15.8}, "mean_speed_1e5_m_s": 3.29, "ballistic_conductance_1e15_S_m2": {"(001)": 0.41, "(100)": 0.55, "(010)": 0.402, "(110)": 0.535, "(101)": 0.556, "(011)": 0.444, "(111)": 0.542}}, "LAK": {"rho_lambda_1e-16_ohm_m2": {"along a": 12.5, "along b": 19.7, "along c": 17.7, "mean": 16.0}, "mean_speed_1e5_m_s": 3.59, "ballistic_conductance_1e15_S_m2": {"(001)": 0.402, "(100)": 0.536, "(010)": 0.406, "(110)": 0.524, "(101)": 0.545, "(011)": 0.439, "(111)": 0.533}}, "HSE06": {"rho_lambda_1e-16_ohm_m2": {"along a": 14.5, "along b": 24.6, "along c": 18.4, "mean": 18.3}, "mean_speed_1e5_m_s": 4.45, "ballistic_conductance_1e15_S_m2": {"(001)": 0.375, "(100)": 0.463, "(010)": 0.328, "(110)": 0.45, "(101)": 0.477, "(011)": 0.393, "(111)": 0.464}}, "r²SCAN with spin–orbit coupling": {"rho_lambda_1e-16_ohm_m2": {"along a": 12.3, "along b": 19.5, "along c": 17.8, "mean": 15.9}, "mean_speed_1e5_m_s": 3.49, "ballistic_conductance_1e15_S_m2": {"(001)": 0.399, "(100)": 0.545, "(010)": 0.409, "(110)": 0.532, "(101)": 0.552, "(011)": 0.441, "(111)": 0.539}}}, "at_0_K": {"Hall_coefficient_1e-10_m3_C": {"r²SCAN": {"equal_mean_free_paths": {"field along a": -2.63, "field along b": -4.19, "field along c": 0.85, "mean": -1.99}, "equal_relaxation_times": {"field along a": -1.97, "field along b": -1.58, "field along c": -0.767, "mean": -1.44}}}, "largest_change_of_a_component_with_finer_meshes_and_sheets_in_r²SCAN": {"equal_mean_free_paths": {"1e-10_m3_C": 0.008, "percent_of_the_largest_component": 0.2}, "equal_relaxation_times": {"1e-10_m3_C": 0.004, "percent_of_the_largest_component": 0.2}}}, "copper_calculated_likewise": {"Hall_coefficient_at_295_K_1e-10_m3_C": {"with_the_phonons'_scattering": {"r²SCAN": -0.399, "PBEsol": -0.389, "RPBE": -0.477}, "equal_mean_free_paths": {"r²SCAN": -0.357, "PBEsol": -0.358, "LAK": -0.35, "HSE06": -0.375}, "equal_relaxation_times": {"r²SCAN": -0.452, "PBEsol": -0.453, "LAK": -0.444, "HSE06": -0.472}}, "transverse_magnetoresistance_at_100_T_nm_percent": {"r²SCAN": 0.027, "PBEsol": 0.027, "LAK": 0.027, "HSE06": 0.028}}, "structure_in_r²SCAN": {"conventional_cell": {"lengths_A": [3.3357, 10.9416, 8.7873], "angles_deg": [90.0, 90.0, 90.0]}, "primitive_vectors_A": [[1.6679, -5.4708, 0.0], [1.6679, 5.4708, 0.0], [0.0, 0.0, 8.7873]], "fractional_sites": [["Zr", 0.9343, 0.0657, 0.25], ["Zr", 0.0657, 0.9343, 0.75], ["Zr", 0.6351, 0.3649, 0.0597], ["Zr", 0.3649, 0.6351, 0.5597], ["Zr", 0.6351, 0.3649, 0.4403], ["Zr", 0.3649, 0.6351, 0.9403], ["Ni", 0.2448, 0.7552, 0.25], ["Ni", 0.7552, 0.2448, 0.75], ["O", 0.0, 0.0, 0.0], ["O", 0.0, 0.0, 0.5]]}, "notes_on_the_results": {"doubts": ["In HSE06 the program warned of a possible lower state, with a gap or unpaired spins, though true metals can get that warning too. None was searched for.", "For a field along at least one axis, the Hall coefficient's sign depends on the scattering."]}, "run_times": ["r²SCAN relaxation of the crystal, with a search for lower electronic states, in our DFT code (10 atoms): 396 s on 32 vCPUs (Intel Xeon).", "r²SCAN Fermi sheets at 295 K, with their orbits in a magnetic field, in our DFT code (10 atoms): 525 s on 16 vCPUs (Intel Xeon).", "r²SCAN Fermi sheets at 0 K, with their orbits in a magnetic field, in our DFT code, 2 runs (10 atoms): 61 to 213 s each on 16 vCPUs (AMD EPYC 9755, Intel Xeon).", "PBEsol Fermi sheets at 295 K, with their orbits in a magnetic field, in our DFT code (10 atoms): 446 s on 16 vCPUs (Intel Xeon).", "LAK Fermi sheets at 295 K, with their orbits in a magnetic field, in our DFT code, in which at least one calculation stopped for want of memory: 297 s on 16 vCPUs (Intel Xeon).", "LAK Fermi sheets at 295 K, with their orbits in a magnetic field, in our DFT code (10 atoms): 93 s on 16 vCPUs (Intel Xeon).", "HSE06 Fermi sheets at 295 K, with their orbits in a magnetic field, in our DFT code (10 atoms): 496 s on 16 vCPUs (AMD EPYC).", "r²SCAN with spin–orbit coupling Fermi sheets at 295 K, with their orbits in a magnetic field, in our DFT code, in which at least one calculation stopped for want of memory: 717 s on 16 vCPUs (Intel Xeon).", "r²SCAN with spin–orbit coupling Fermi sheets at 295 K, with their orbits in a magnetic field, in our DFT code (10 atoms): 253 s on 16 vCPUs (AMD EPYC 9755).", "LAK Fermi sheets at 295 K, for the sum over their triangles, in our DFT code (10 atoms): 57 s on 16 vCPUs (AMD EPYC).", "r²SCAN with spin–orbit coupling Fermi sheets at 295 K, for the sum over their triangles, in our DFT code (10 atoms): 215 s on 16 vCPUs (AMD EPYC)."]}